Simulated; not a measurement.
{"formula": "VTeSe", "space_group": "P-1", "property": "magnetic ground state among collinear orders", "method": {"name": "r²SCAN+rVV10", "program": "dft", "known_error": "On metals of V to Ni other than oxides and halides in our tests, it told rightly whether a magnet has a net moment or is an antiferromagnet in 82 of 96, made strong magnets' net moments 14% too large on average, and gave moments to 13 of 22 that have no magnetic order. Its competing phases and elements may have used any of our builds. Put on one zero, their energies agreed within 0.13 meV per atom in nine of ten, but about one magnetic run in fifty ended in another state."}, "notes": ["The moments are spins alone, and a site's is that within a sphere whose radius is about 0.4 of its atom's shortest bond.", "A label such as V2 counts that element's sites, in the structure's order.", "The values with spin–orbit coupling rest on a further run, with no atom moved and the spins started along c. All the others leave it out.", "Plain r²SCAN's moments in the antiferromagnetic metals that we tested were about right where the measured ones are large, but 1 to 2 μB too high where those are about 2 μB or less. Plain r²SCAN also gives moments, small or large, to many metals that have no magnetic order.", "Without a U, r²SCAN+rVV10 can turn an insulating sulfide or selenide with moments into a metal, as r²SCAN did GaV₄S₈ in our tests, though most such metals had no gap in HSE06 either."], "caution": "Some of these results are doubtful; see the notes after them.", "structure": {"cell": {"a": 6.112, "b": 6.585, "c": 7.014, "alpha": 91.39, "beta": 90.22, "gamma": 92.1}, "sites": [["V", "2i", 0.2352, 0.0012, 0.3825], ["V", "2i", 0.2356, 0.9892, 0.8556], ["Te", "2i", 0.0918, 0.2801, 0.6337], ["Te", "2i", 0.4078, 0.743, 0.118], ["Se", "2i", 0.0976, 0.2246, 0.1314], ["Se", "2i", 0.4114, 0.7751, 0.6203]], "relaxed_in": "r²SCAN+rVV10", "starting_structure": "a calculated one from the Alexandria database"}, "values": {"magnetic_order": "antiferromagnetic", "kind_of_order_is_decided_in_this_method": false, "net_moment_μB_per_formula_unit": 0.0, "site_moments_μB": {"V2": [1.23, -1.23], "V1": [1.41, -1.41], "Te1": [0.11, -0.11], "Se2": [0.04, -0.04], "Se1": [0.07, -0.07]}, "with_spin_orbit": {"sizes_of_spin_moments_μB": {"V": {"from": 1.24, "to": 1.42}}}, "without_it_on_the_same_k_points": {"sizes_of_spin_moments_μB": {"V": {"from": 1.23, "to": 1.41}}}, "list_of_orders": [{"order": "parallel spins", "energy_meV_per_magnetic_atom": 0}, {"order": "spins opposed in none of the V–V pairs at 3.48 Å, none at 3.50 Å, none at 3.51 Å and all at 6.51 Å", "energy_meV_per_magnetic_atom": 1.7}, {"order": "spins opposed in all of the V–V pairs at 3.48 Å, none at 3.50 Å, all at 3.51 Å and none at 6.51 Å", "energy_meV_per_magnetic_atom": 16.6}, {"order": "spins opposed in all of the V–V pairs at 3.48 Å, none at 3.50 Å, all at 3.51 Å and all at 6.51 Å", "energy_meV_per_magnetic_atom": 21}, {"order": "the ground state's order (spins opposed in none of the V–V pairs at 3.48 Å, half at 3.50 Å, half at 3.51 Å and none at 6.51 Å)", "energy_meV_per_magnetic_atom": 29}]}, "ground_state": {"method": "r²SCAN+rVV10", "program": "dft", "energy_above_hull_meV_per_atom": 116}, "notes_on_the_results": {"notes": ["By their coarse meshes of k-points, the list's energies can be several meV off.", "The crystal's relaxation began in space group P2_1/c with 12 atoms in the primitive cell, and didn't keep that symmetry.", "Another structure of this formula, one from Alexandria in space group C2/m, lies 39 meV per atom below the crystal.", "The magnetic order is undecided, since the lowest states are too close to rank with confidence. One of them has a net moment of 1.2 μB per formula unit, and the values are for another. Spins are parallel out to 3.32 Å, and opposed in all of the V2–V2 pairs at 3.53 Å and in all of the V1–V1 pairs at 3.63 Å.", "This is the lowest state found from 21 collinear starts. The list's distances and energies, per V, are from rougher runs with fewer k-points, on the structure relaxed from parallel spins. With the two compared states relaxed and with the full k-points, this state lies 2.1 meV per V below parallel spins. The list leaves out further states, from +28 up.", "This order ends lower than in the list, after a relaxation that strains the crystal by up to 2.0% and shifts atoms by up to 0.18 Å."]}}